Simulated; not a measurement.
{"formula": "SrCaRu", "space_group": "C2/m", "property": "Mössbauer parameters", "of": {"nucleus": "99Ru"}, "method": {"name": "r²SCAN+rVV10", "program": "dft", "known_error": "In our tests its isomer shifts missed 11 measured ones by 0.06 mm/s on average, of a range of 1.9."}, "notes": ["The parameters are for atoms at rest. Velocities are for the γ ray of 89.4 keV. The coupling is eQVzz, for the excited level's tabulated quadrupole moment Q of +231 mb (Stone, IAEA, INDC(NDS)-0833, 2021).", "The isomer shift is against Ru metal, from the density at the nucleus by a straight line that is fitted to the measured shifts of 11 sites. Four of those are complex ions, which we calculated in salts of our own choice. We haven't compared this nucleus's calculated couplings with measured ones."], "values": {"sites": {"Ru": {"isomer_shift_mm_per_s": 0.29, "quadrupole_coupling_mm_per_s": 0.71, "Vzz_1e21_V_per_m2": 9.2, "asymmetry": 0.24, "Vzz_axis": "along b"}}}, "structure": {"cell": {"a": 15.949, "b": 4.244, "c": 6.131, "beta": 103.46}, "sites": [["Sr", "4i", 0.1551, 0, 0.3318], ["Ca", "4i", 0.4108, 0, 0.1963], ["Ru", "4i", 0.2386, 0, 0.9174]], "relaxed_in": "r²SCAN+rVV10", "starting_structure": "a calculated one from the Alexandria database"}, "ground_state": {"method": "r²SCAN+rVV10", "program": "dft", "energy_above_hull_meV_per_atom": 107, "magnetic_order": "none"}, "notes_on_the_results": {"notes": ["By Löwdin's projections, Ru's d orbitals hold 7.42 electrons, and dxy + dx²−y² − (dxz + dyz)/2 − dz² is +0.48, with z along the axis of Vzz. These counts move charge from anions to cations, so they compare only between sites with like neighbours, and to about 0.03 electron. A positive imbalance makes Vzz more positive, but uneven p orbitals, which aren't counted, often outweigh it."]}, "run_times": {"this_property": ["r²SCAN+rVV10 single point with electric field gradients, 2 runs (6 atoms): 20 s (1,024 k-points) and 25 s (2,112 k-points) on 16 vCPUs (AMD EPYC).", "r²SCAN+rVV10 single point (6 atoms, 540 k-points): 16 s on 16 vCPUs (AMD EPYC).", "Together these used 16 vCPU-minutes."]}}